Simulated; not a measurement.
{"formula": "CdZnO2", "space_group": "P3m1", "property": "piezoelectric response", "method": {"name": "r²SCAN, from the Berry phases and stresses of strained cells, the Born charges and the vibrations at Γ, at 0 K", "program": "dft", "known_error": "In our tests of r²SCAN on three crystals like wurtzite, d₃₃ was 2 to 20% from the measured one, and a soft crystal's coefficients, or those whose electrons' and atoms' parts largely cancel, can be much further off."}, "notes": ["The coefficients are the independent ones of one domain, in Voigt's notation, with x along a and y in the plane of a and b. e is for a held strain, and d for a free crystal. Both change sign in the inverted crystal.", "The remaining notes are on the crystal's structure and ground state.", "The gap of an oxide of Zn, Cd, In or tetravalent Sn in r²SCAN is often half the real one."], "caution": "The crystal's structure or ground state is in some doubt; see the notes after the results.", "values": {"largest_longitudinal_e_C_per_m2": 1.02, "largest_longitudinal_d_pC_per_N": 20.8, "largest_shear_d_pC_per_N": 42.0, "size_of_hydrostatic_d_pC_per_N": 2.1, "largest_longitudinal_g_mV_m_per_N": 159, "largest_thickness_coupling_k2_percent": 5.1, "largest_shear_thickness_coupling_k2_percent": 19.8, "largest_clamped_film_e31f_C_per_m2": 1.41, "largest_harvesting_figure_GPa": 18.4, "e_C_per_m2": {"e15": -0.67, "e22": 0.31, "e31": -0.51, "e33": 1.02}, "d_pC_per_N": {"d15": -39.3, "d22": 7.3, "d31": -7.0, "d33": 11.9}, "elastic_constants_GPa": {"C11": 148, "C12": 95.8, "C13": 101, "C33": 206, "C44": 17.6, "C14": -1.9}}, "structure": {"cell": {"a": 3.381, "c": 5.623}, "sites": [["Cd", "1a", 0, 0, 0], ["Zn", "1b", "1/3", "2/3", 0.4928], ["O", "1a", 0, 0, 0.391], ["O", "1b", "1/3", "2/3", 0.8371]], "relaxed_in": "r²SCAN", "starting_structure": "a calculated one from the Materials Project"}, "ground_state": {"method": "r²SCAN", "program": "dft", "energy_above_hull_meV_per_atom": 92, "magnetic_order": "none"}, "notes_on_the_results": {"notes": ["The longitudinal e is largest in size along c, at +1.02 C/m². Of that, −0.72 comes from the electrons with the atoms held, and +1.74 from the atoms' shifts, to which the vibration at 381 cm⁻¹ (85% O, by kinetic energy) gives +1.66.", "A plate's most nearly longitudinal thickness vibration has a coupling k² of up to 5.1%, with the plate's normal along c. Along it, the static permittivity with the cell held is 10.8, and the stiffness against stretching is 206 GPa. A shear thickness vibration's k² is up to 19.8%, with the normal along (x, y, z) = (0.00, 1.00, 0.04). Its motion is along (x, y, z) = (0.00, −0.04, 1.00), with an e of 0.67 C/m² in size and a stiffness at zero field of 17.6 GPa. The static permittivity along that normal is 11.8.", "In a film that its substrate holds in the plane, the transverse coefficient e₃₁,f, which is the charge on its faces for a stretch in the plane, is up to 1.41 C/m² in size, with the film's normal along (x, y, z) = (0.00, −0.94, 0.34). With that normal, e₃₁,f is +1.41 C/m² for a stretch along (x, y, z) = (0.00, 0.34, 0.94), against +0.67 for one across that. Of the +1.41, −0.80 comes from the electrons with the atoms held, and +2.21 from the atoms' shifts. The harvesting figure e₃₁,f²/ε is up to 18.4 GPa, with the normal along (x, y, z) = (0.00, −0.93, 0.36), where the film's relative permittivity is 12.3.", "In size, the largest longitudinal d is 20.8 pC/N, along (x, y, z) = (0.00, −0.89, 0.46). The largest voltage coefficient g of a plate with electrodes on its faces, which is d over the free crystal's permittivity, both along its normal, is 159 mV m/N, along (x, y, z) = (0.00, −0.88, 0.48). The largest shear coefficient of any cut is 42.0 pC/N in size, with the field along a, and the shear in a plane that contains the field. The hydrostatic coefficient, which is the polarisation that an equal pressure on all sides gives, is 2.1 pC/N in size. For a field along the polar axis, in whichever sense gives the larger result, the least of the three principal strain coefficients is −7.0 pC/N.", "The remaining notes are on the crystal's structure and ground state.", "Another structure of this formula, one from Alexandria in space group Pna2_1, lies 51 meV per atom below the crystal."]}, "run_times": {"this_property": ["r²SCAN DFPT Γ-point phonons, permittivity and Born charges with their ground state (4 atoms, 847 k-points, further k-points of its own for the field's response): 98 s on 4 vCPUs (Intel Xeon 6975P-C).", "r²SCAN single point with Berry-phase polarisation, 5 runs (4 atoms, 1,568 k-points): 11 to 23 s each on 4 vCPUs (AMD EPYC), summing to 1.7 min.", "Together these used 13 vCPU-minutes."]}}